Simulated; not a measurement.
{"formula": "PdCu14Al", "space_group": "Amm2", "property": "orbital make-up of the electronic states", "method": {"name": "r²SCAN, with Löwdin's projections of the states", "program": "our DFT code", "known_error": "In our tests on 61 crystals, our DFT code and VASP agreed within 0.05 eV on a centre and 1 point on a share nine times in ten, but another choice of orbitals often changes a share by 10 to 60% of itself, and typically moves a centre by 0.1 eV, or by 0.3 for an early metal's d and 0.7 for a metal's p."}, "notes": ["Our DFT code projects the states on free atoms' orbitals, made orthogonal by Löwdin's method, and our own script averages over energy, so counts and shares are approximate.", "A shell's centre is the mean energy of the middle 80% of its filled states, over all its element's atoms, and its marks are the means around their 10% and 90% points. Its count includes its share of the bonds, so a formally empty shell has one too.", "Energies are from the Fermi level, and states are counted down to −12 eV, or −17 for Al 3p. A shell may have gaps between its marks, so its centre is a mean and needn't be a level. Weight in a distant band can pull a mark far out, and the centre too.", "Densities of states are of both spins, and are converged to about 5%, except beside narrow peaks and in dips. Those at the Fermi level are averaged over about 0.1 eV, so beside a steep edge they take in its tail."], "caution": "Some of these results are doubtful; see the notes after them.", "structure": {"cell": {"a": 8.387, "b": 5.084, "c": 8.89}, "sites": [["Pd", "2a", 0, 0, 0], ["Cu", "2b", 0.5, 0, 0.1711], ["Cu", "2b", 0.5, 0, 0.6696], ["Cu", "4c", 0.2504, 0, 0.3349], ["Cu", "4c", 0.2562, 0, 0.8335], ["Cu", "4d", 0, 0.2494, 0.2505], ["Cu", "4e", 0.5, 0.2482, 0.4195], ["Cu", "8f", 0.2565, 0.2485, 0.5863], ["Al", "2a", 0, 0, 0.502]], "relaxed_in": "r²SCAN", "starting_structure": "a calculated one from the Alexandria database"}, "values": {"filled_shells": {"Pd 4d": {"electrons_per_atom": 9.4, "centre_eV": -3.73, "lower_mark_eV": -5.6, "upper_mark_eV": -1.6}, "Cu 3d": {"electrons_per_atom": 9.8, "centre_eV": -3.03, "lower_mark_eV": -4.6, "upper_mark_eV": -1.8}, "Al 3p": {"electrons_per_atom": 2.7, "centre_eV": -4.26, "lower_mark_eV": -7.1, "upper_mark_eV": -0.7}}, "states_at_the_fermi_level_per_eV_per_atom": 0.29, "mean_states_per_eV_per_atom_in_ranges_from_the_fermi_level": {"−1.5 to 0 eV": 0.37, "−0.3 to 0 eV": 0.27, "0 to 0.3 eV": 0.29, "0 to 1.5 eV": 0.27}, "shares_at_the_fermi_level_percent": {"Cu 3d": 29, "Al 3p": 11, "Pd 4d": 4, "the rest": 55}, "states_at_the_fermi_level_per_eV_per_atom_of_its_element": {"Pd 4d": 0.21, "Cu 3d": 0.097, "Al 3p": 0.51}}, "ground_state": {"method": "r²SCAN", "program": "our DFT code", "energy_above_hull_meV_per_atom": 35, "magnetic_order": "none"}, "notes_on_the_results": {"notes": ["Within 1.5 eV of the Fermi level the density of states, per eV and atom and averaged over about 0.1 eV, is highest (0.93) at the lower end of that range. Within 1.5 eV of the Fermi level it is lowest (0.25) at the upper end of that range.", "The rest of the states lies in shells that aren't named, such as most elements' outer s, or in no orbital, as between the atoms. At the Fermi level it is so large that the named shells are a poor description. Most metals' empty p shells aren't projected on, so their neighbours' counts and shares take in part of that weight."]}, "run_times": {"this_property": ["Our DFT code, r²SCAN single point with density of states (16 atoms, 320 k-points, 1,800-point k-mesh for the density of states): 3.0 min on 16 vCPUs (Intel Xeon)."]}}